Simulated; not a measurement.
{"formula": "Sr5SeS4", "space_group": "C2/m", "property": "point defect", "of": {"defect": "F on S's site", "site": ["S", "4i", 0.2007, 0, 0.2981]}, "method": {"name": "r²SCAN+rVV10 supercell at one k-point, searched from several starting structures in PBEsol, corrected for its size, and set against HSE06's band edges", "program": "VASP 6.6.1, with our DFT code for the band edges and the permittivity, and pydefect 0.10.1 for the correction"}, "notes": ["Charges from +1 to −1 were calculated, in a supercell of 50 atoms whose images lie 10.5 Å apart. There, at one mean-value k-point, away from Γ, VASP relaxed eleven defect structures with PBEsol, and then, with r²SCAN+rVV10, the best at each charge that the defect held. A relaxation stops, often at its first step in the second functional, once it is predicted to gain under 4 meV more in the first or 8 meV in the second, and that gain is counted. One that runs out of steps may have up to 50 meV left. The size correction (after Kumagai and Oba) uses a static permittivity of 10.3. Of two sites it is on the one that is lowest at a charge of +1, by 0.00 eV in PBEsol. Its other charges were started only there, and on another site its levels may differ.", "The remaining notes are on the crystal's structure and ground state.", "The gap in r²SCAN+rVV10 is typically 20 to 30% too narrow, by our tests."], "caution": "Some of these results are doubtful; see the notes after them.", "structure": {"cell": {"a": 14.216, "b": 4.285, "c": 10.502, "beta": 119.5}, "sites": [["Sr", "2a", 0, 0, 0], ["Sr", "4i", 0.2019, 0, 0.8045], ["Sr", "4i", 0.3969, 0, 0.6034], ["Se", "2c", 0, 0, 0.5], ["S", "4i", 0.2007, 0, 0.2981], ["S", "4i", 0.4008, 0, 0.0996]], "relaxed_in": "r²SCAN+rVV10", "starting_structure": "a calculated one from the Alexandria database"}, "values": {"host_band_gap_eV": 3.29, "stable_charges": [1, 0], "further_charges_may_be_stable": true, "transition_levels": [{"charges": "+1/0", "above_valence_band_eV": 3.24, "below_conduction_band_eV": 0.05, "kind": "shallow donor"}], "formation_energy_with_fermi_level_at_valence_band_top_eV": {"+1": -1.99, "0": 1.25}, "formation_energy_with_fermi_level_in_mid_gap_eV": -0.35, "growth_for_these_energies": {"favours_the_defect": "most", "chemical_potentials_from_elements_at_0_K_eV": {"F": -6.42, "S": -4.98}, "in_equilibrium_with": ["elemental Sr", "solid SrS from the Materials Project", "solid SrF₂ from the Materials Project"]}}, "ground_state": {"method": "r²SCAN+rVV10", "program": "our DFT code", "energy_above_hull_meV_per_atom": 5, "magnetic_order": "none"}, "notes_on_the_results": {"notes": ["Aligned by the mean electrostatic potential, HSE06's valence-band top lies 0.37 eV below r²SCAN+rVV10's, and its conduction-band bottom 0.21 eV above r²SCAN+rVV10's, whose gap is 2.71 eV with the supercell's settings. Unless it is said below, a deep level stays put while those edges move, so its depth changes by that edge's shift.", "The level (+1/0) is shallow: no deeper state of its electron was found by a search that began in PBEsol, and a hydrogen-like model with a calculated band mass of 0.41 free-electron masses binds it by roughly 0.052 eV.", "At a charge of +1, it has 3 Sr at 2.58 to 2.68 Å, where S had 6 Sr at 3.00 to 3.04 Å (of which 3 Sr are now 3.55 to 3.59 Å away), and lies 0.6 Å off the site.", "These energies put the crystal 5 meV per atom above its competing phases of other formulas, which is within the functional's error, so it is taken as level with them, which narrows the chemical potentials' range or fixes them.", "At a charge of −1 the extra electrons spread widely from each of the search's usual starting structures that settled in PBEsol, whose conduction band lies too low. So four distorted starting structures were relaxed again at a k-point where that band lies 0.68 eV higher. None gave a settled structure with those electrons localised in the gap. A DX centre isn't ruled out.", "F₂ is taken as no richer than at 1000 K and 1 bar, and all else is at 0 K. With the Fermi level less than 1.99 eV above the valence-band top its energy is below zero, so it would form until it had pushed the Fermi level back.", "Only the nearest neighbours are listed, so longer bonds may be left out. HSE06 often makes so wide a gap too narrow, by a few tenths of an eV or, in the widest, by over 2 eV, so levels may lie further from one edge or both than is given, and one just inside the true gap may be missed. The edges' error also passes into the formation energies of charged states, and of those with a shallow or localised carrier."], "on_the_method": {"known_error": "Twenty donors' levels were 0.15 eV from measured ones on average, but the seven deeper than 0.1 eV were 0.4 off and the worst 1.4; formation energies were 0.5 eV off for Schottky and Frenkel pairs, nearly all in halides, and a like calculation of neutral oxygen vacancies was 0.8 eV off."}}, "run_times": {"this_property": ["Our DFT code, r²SCAN single point, 2 runs (10 atoms): 6 s (36 k-points) and 16 s (144 k-points) on 4 vCPUs (AMD EPYC).", "Our DFT code, r²SCAN single point with band energies (10 atoms, 36 k-points, bands at 86 k-points): 8 s on 16 vCPUs (AMD EPYC).", "Our DFT code, r²SCAN single point with band energies (10 atoms, 36 k-points, bands at 33 k-points): 13 s on 4 vCPUs (AMD EPYC).", "Our DFT code, HSE06 single point with band energies (10 atoms, 36 k-points, bands at 1 k-point): 43 s on 16 vCPUs (Intel Xeon).", "Our DFT code, r²SCAN single point with band energies (10 atoms, 81 k-points, bands at 4 k-points): 12 s on 4 vCPUs (Intel Xeon).", "Our DFT code, r²SCAN DFPT Γ-point phonons, permittivity and Born charges with their ground state (10 atoms, 36 k-points, further k-points of its own for the field's response): 22 s on 16 vCPUs (Intel Xeon).", "pydefect, finite-size charge corrections, 10 runs: 2 to 3 s each on 4 vCPUs (AMD EPYC), summing to 23 s.", "Its runs, timed or not, include those on the perfect crystal, and any on an element, but not those behind its hull of competing phases."]}}